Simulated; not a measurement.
{"formula": "C4H7ClN2Na2O4S", "space_group": "Imma", "property": "point defect", "of": {"defect": "S vacancy"}, "method": {"name": "DD-RSH-CAM supercell at one k-point, with the atoms held where r²SCAN+rVV10 left them after a search in PBEsol, and corrected for its size", "program": "VASP 6.6.1, with our DFT code for the band gap and the permittivities, and pydefect 0.10.1 for the correction", "known_error": "Seven anion vacancies' levels were 0.2 eV from measured ones on average."}, "notes": ["Charges from +2 to −2 were calculated, in a supercell of 84 atoms whose images lie 10.0 Å apart. There, at one mean-value k-point, away from Γ, VASP relaxed eleven defect structures with PBEsol, and then, with r²SCAN+rVV10, the best at each charge that the defect held. A relaxation stops, often at its first step in the second functional, once it is predicted to gain under 4 meV more in the first or 8 meV in the second, and that gain is counted. One that runs out of steps may have up to 50 meV left. The size correction (after Kumagai and Oba) uses a static permittivity of 3.9 to 5.4 by axis.", "VASP then ran DD-RSH-CAM on four of the defect's structures and on the perfect cell, with the atoms held. Those are the states that were stable in r²SCAN or might become so, and the hybrid hasn't tested any other charge. The valence-band top is the perfect cell's highest level, moved by r²SCAN's step from its k-point to the true top, and the gap of 5.7 eV is DD-RSH-CAM's by our DFT code. DD-RSH-CAM's share of exact exchange falls from 100% at short range to 36% at long range, which is the inverse of the crystal's electronic permittivity, and is half way between at 0.4 Å.", "Only the nearest neighbours are listed, so longer bonds may be left out.", "In our tests on nine oxides of Zn, Cd or main-group metals, DD-RSH-CAM's gap was always wider than the measured one, by 0.7 eV on average. So this gap may be too wide, and levels may lie nearer one edge or both than is given.", "The remaining notes are on the crystal's structure and ground state.", "The gap in r²SCAN+rVV10 is typically 20 to 30% too narrow, by our tests."], "caution": "Some of these results are doubtful; see the notes after them.", "structure": {"cell": {"a": 6.419, "b": 16.696, "c": 8.745}, "sites": [["Na", "8g", 0.25, 0.0061, 0.25], ["C", "4e", 0, 0.25, 0.0371], ["C", "4e", 0, 0.25, 0.3585], ["C", "8h", 0, 0.1773, 0.279], ["O", "8h", 0, 0.0812, 0.6475], ["O", "8h", 0, 0.1078, 0.3363], ["N", "8h", 0, 0.1816, 0.1198], ["H", "4e", 0, 0.25, 0.4821], ["H", "8h", 0, 0.0964, 0.539], ["H", "8h", 0, 0.1307, 0.7064], ["H", "8h", 0, 0.1284, 0.0616], ["S", "4e", 0, 0.25, 0.8459], ["Cl", "4a", 0, 0, 0]], "relaxed_in": "r²SCAN+rVV10", "starting_structure": "a measured one from the Crystallography Open Database"}, "values": {"host_band_gap_eV": 5.7, "stable_charges": null, "transition_levels": [{"charges": "+1/0", "above_valence_band_eV": null, "below_conduction_band_eV": null}, {"charges": "0/-2", "above_valence_band_eV": null, "below_conduction_band_eV": null}]}, "ground_state": {"method": "r²SCAN+rVV10", "program": "our DFT code", "energy_above_hull_meV_per_atom": 73, "magnetic_order": "none"}, "notes_on_the_results": {"notes": ["As the Fermi level rises through the gap, the defect's charge seems to go from +1 to 0, then −2. (+1/0) isn't settled, and came out 0.87 eV above the valence-band top and 4.83 eV below the conduction-band bottom. (0/−2) isn't settled: at a charge of −1, its hole might trap itself in so polar a crystal, and no distortion that would trap it was calculated. Whatever that state's energy, the charges 0 and −2 cross 5.32 eV above the valence-band top and 0.39 eV below the conduction-band bottom. The charge of 0 may not be stable at all, since the state at a charge of −1 may lie lower.", "Counting from the valence-band top, the study from r²SCAN+rVV10's energies, in HSE06's gap of 3.8 eV, has (+1/0) at 0.04 eV. That puts (+1/0) 3.81 eV below HSE06's conduction-band bottom.", "At a charge of 0, its nearest C (at first 1.67 Å away) moves about 0.1 Å inwards. At a charge of +1, with one unpaired electron and 73% of the atoms' spin on one C, its nearest C (at first 1.67 Å away) moves about 0.05 Å outwards. At a charge of −2, one S atom nearby moves 1.2 Å, to lie between two empty sites, and then has 1 C at 1.81 Å, while one other S atom moves 0.6 Å towards the site, and two C have formed a bond of 1.74 Å.", "In DD-RSH-CAM some of the charge is in a band at a charge of +2, so that state is left out.", "At a charge of −2, DD-RSH-CAM leaves a force of 1.5 eV/Å, net of any in the perfect cell, on an atom, so that state might gain up to some tenths of an eV by relaxing."]}, "run_times": {"this_property": ["Our DFT code, r²SCAN DFPT permittivity and Born charges with their ground state (42 atoms, 24 k-points, further k-points of its own for the field's response): 20 s on 16 vCPUs (AMD EPYC).", "Our DFT code, RPA@r²SCAN dielectric matrix at one q-point with its ground state (42 atoms, 3 k-points, 1,955 empty bands, 150 eV screening cutoff): 93 s on 16 vCPUs (Intel Xeon).", "Our DFT code, DD-RSH-CAM single point (42 atoms, 16 k-points): 2.1 min on 16 vCPUs (Intel Xeon).", "Our DFT code, r²SCAN single point (42 atoms, 24 k-points): 13 s on 4 vCPUs (AMD EPYC).", "Our DFT code, r²SCAN single point (42 atoms, 96 k-points): 10 s on 16 vCPUs (AMD EPYC).", "Our DFT code, r²SCAN single point with band energies (42 atoms, 24 k-points, bands at 46 k-points): 16 s on 16 vCPUs (AMD EPYC).", "Our DFT code, r²SCAN single point with band energies (42 atoms, 24 k-points, bands at 4 k-points): 13 s on 4 vCPUs (AMD EPYC).", "Our DFT code, HSE06 single point (42 atoms, 16 k-points): 80 s on 16 vCPUs (AMD EPYC).", "Our DFT code, r²SCAN single point with band energies (42 atoms, 48 k-points, bands at 4 k-points): 7 s on 16 vCPUs (AMD EPYC).", "Our DFT code, r²SCAN DFPT Γ-point phonons, permittivity and Born charges with their ground state (42 atoms, 24 k-points, further k-points of its own for the field's response): 86 s on 16 vCPUs (AMD EPYC).", "pydefect, finite-size charge corrections, 16 runs: 2 to 4 s each on 4 vCPUs, summing to 37 s.", "Its runs, timed or not, include those on the perfect crystal, and the semilocal search for the defect's structures."]}}